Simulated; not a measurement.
{"formula": "Sc2MgGa2", "space_group": "P4/mbm", "property": "electric field gradients and quadrupole couplings", "method": {"name": "r²SCAN", "program": "dft", "known_error": "In our tests on 74 crystals, 83 quadrupole couplings of various elements lay typically 10% from the measured ones, and within 25% four times in five, though small ones can be far off."}, "notes": ["The gradients are for atoms at rest. Vzz is the tensor's principal value of largest size. A coupling is the size of eQVzz/h, for the isotope's tabulated quadrupole moment Q (Stone, IAEA, INDC(NDS)-0833, 2021)."], "caution": "Some of these results are doubtful; see the notes after them.", "structure": {"cell": {"a": 7.171, "c": 3.865}, "sites": [["Sc", "4g", 0.1741, 0.6741, 0], ["Mg", "2b", 0, 0, 0.5], ["Ga", "4h", 0.3761, 0.8761, 0.5]], "relaxed_in": "r²SCAN", "starting_structure": "a measured one from the Crystallography Open Database"}, "values": {"sites": {"Sc": {"Vzz_1e21_V_per_m2": 2.57, "asymmetry": 0.76, "isotope": "45Sc", "quadrupole_coupling_size_MHz": 13.7, "highest_NQR_line_MHz": 2.75}, "Mg": {"Vzz_1e21_V_per_m2": 0.58, "asymmetry": 0.0, "isotope": "25Mg", "quadrupole_coupling_size_MHz": 2.78, "highest_NQR_line_MHz": 0.833}, "Ga": {"Vzz_1e21_V_per_m2": 2.02, "asymmetry": 0.36, "Vzz_axis": "at right angles to c", "isotope": "69Ga", "quadrupole_coupling_size_MHz": 8.36, "highest_NQR_line_MHz": 4.27}}}, "ground_state": {"method": "r²SCAN", "program": "dft", "energy_above_hull_meV_per_atom": 0, "magnetic_order": "none"}, "notes_on_the_results": {"notes": ["By Löwdin's projections, Ga's p orbital along the axis of Vzz holds 1.04 electrons, and the two across it 0.94 each on average. These counts move charge from anions to cations, so they compare only between sites with like neighbours, and to about 0.03 electron. So small an imbalance says little about the gradient.", "At Sc and Mg, a coarser mesh of k-points may change the gradient by up to a quarter, or by 0.04 × 10²¹ V/m² where it is small."]}, "run_times": {"this_property": ["r²SCAN single point with electric field gradients, 2 runs (10 atoms): 6 s (980 k-points) and 11 s (1,920 k-points) on 16 vCPUs (AMD EPYC).", "r²SCAN single point (10 atoms, 448 k-points): 11 s on 4 vCPUs (AMD EPYC).", "Together these used 5.3 vCPU-minutes."]}}